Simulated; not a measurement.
{"material": "amorphous C₃₈H₃₁Si₃₁ at 2.325 g/cm³", "nominal_atomic_percent": {"C": 38.0, "H": 31.0, "Si": 31.0}, "how_its_cells_were_made": "Learned potentials (NEPs) cooled 6 melts of about 129 atoms (starting temperature 3400 to 3900 K) at 7.8 to 34 K/ps, at the stated density. Of several coolings of each, the amorphous one of lowest energy was annealed by the learned potential PET-MAD. The amorphous ones were 6 from the NEP fitted to PBEsol. VASP, in r²SCAN+rVV10 without spin, then relaxed each glass's atoms at 0 K. Springs hindered gas molecules from forming while it was hot. The density is an input. So fast a quench leaves far more dangling bonds than a real film has, and the composition may really crystallise or unmix.", "cell": "Number 5 of 6. One cell's values scatter about the glass's.", "atoms_in_the_cell": {"C": 49, "H": 40, "Si": 40}, "structure": {"method": "A learned potential's quench, last relaxed in r²SCAN+rVV10 by our DFT code.", "cubic_cell_side_angstrom": 10.776, "positions_angstrom": {"C": [[5.7, 7.59, 5.09], [9.67, 10.43, 8.5], [8.63, 6.61, 4.78], [3.52, 5.9, 5.96], [5.13, 0.24, 10.16], [8.88, 10.74, 5.62], [3.74, 5.26, 10.46], [3.86, 2.56, 3.77], [7.64, 4.52, 7.3], [6.02, 2.29, 1.57], [5.91, 3.9, 1.54], [8.55, 3.78, 0.0], [1.67, 7.37, 0.7], [8.02, 7.66, 7.52], [6.15, 4.66, 4.41], [5.48, 9.28, 7.78], [3.41, 5.48, 3.0], [6.72, 6.83, 2.33], [9.17, 1.64, 2.41], [7.48, 8.8, 10.31], [2.48, 2.97, 8.72], [1.01, 0.37, 6.07], [1.66, 9.79, 9.37], [6.65, 1.56, 4.45], [4.89, 3.06, 6.56], [7.36, 1.64, 7.41], [1.96, 3.69, 5.56], [2.29, 7.19, 8.76], [9.37, 6.85, 1.31], [4.53, 8.17, 10.44], [9.0, 3.28, 5.25], [10.1, 2.56, 8.06], [10.1, 9.84, 0.72], [0.07, 8.43, 6.6], [10.3, 5.59, 7.18], [6.79, 6.02, 10.3], [0.56, 4.82, 9.97], [5.73, 3.14, 9.54], [7.22, 10.35, 2.09], [0.63, 6.54, 3.53], [0.91, 3.0, 3.04], [0.28, 1.81, 10.7], [2.92, 8.53, 3.24], [3.21, 2.91, 0.94], [10.26, 7.74, 9.43], [0.49, 4.5, 0.73], [8.06, 1.07, 10.36], [8.85, 4.6, 2.73], [5.56, 6.36, 8.02]], "H": [[2.72, 2.09, 8.11], [3.09, 7.03, 8.05], [10.64, 1.94, 7.33], [8.84, 3.83, 9.72], [6.22, 9.94, 1.93], [8.01, 10.11, 5.89], [5.19, 5.48, 7.5], [4.39, 9.28, 7.67], [3.91, 6.62, 6.65], [2.32, 10.44, 8.78], [0.59, 5.65, 6.95], [4.45, 0.06, 0.21], [0.66, 1.23, 5.5], [1.12, 4.34, 5.78], [4.47, 2.06, 6.79], [4.49, 0.55, 9.32], [1.14, 2.03, 3.52], [2.97, 8.51, 4.33], [1.66, 2.65, 5.62], [2.29, 9.39, 2.96], [0.79, 8.32, 5.78], [0.94, 0.36, 2.56], [3.92, 8.73, 2.85], [2.54, 6.18, 5.59], [7.7, 9.73, 2.87], [6.09, 0.63, 4.67], [9.13, 10.46, 4.6], [1.74, 0.71, 6.81], [6.66, 0.79, 7.43], [1.02, 5.23, 1.35], [5.07, 8.45, 4.83], [0.86, 6.42, 4.59], [4.75, 8.22, 0.75], [3.44, 1.71, 4.35], [5.84, 10.19, 7.3], [2.36, 3.85, 8.03], [3.96, 0.4, 2.11], [5.63, 6.99, 2.25], [1.53, 10.49, 5.36], [9.99, 9.78, 3.37]], "Si": [[8.76, 8.71, 8.9], [4.71, 5.92, 4.47], [3.84, 3.45, 9.98], [7.73, 4.79, 5.42], [5.76, 9.32, 9.67], [6.74, 4.26, 10.7], [9.46, 7.12, 6.43], [8.74, 1.23, 8.6], [2.02, 5.98, 10.13], [8.06, 1.66, 5.67], [10.61, 7.96, 0.48], [9.44, 3.94, 7.0], [9.69, 6.3, 3.2], [10.29, 10.21, 6.73], [9.5, 4.96, 1.04], [5.42, 2.95, 4.71], [7.27, 1.35, 2.67], [2.46, 3.87, 3.73], [9.97, 5.91, 9.04], [7.62, 7.19, 0.67], [2.09, 6.97, 2.56], [6.97, 4.88, 2.71], [10.3, 0.01, 2.32], [0.16, 10.73, 10.05], [8.23, 10.18, 0.47], [6.28, 1.64, 10.55], [4.24, 1.86, 2.07], [3.44, 4.15, 6.45], [7.16, 7.36, 4.05], [0.63, 3.04, 9.31], [1.28, 2.86, 1.19], [7.51, 6.02, 8.5], [9.75, 3.16, 3.45], [5.04, 6.46, 9.8], [6.18, 7.75, 7.0], [0.87, 8.28, 8.34], [9.23, 2.14, 0.55], [2.69, 8.39, 10.2], [6.39, 3.18, 7.76], [4.08, 4.59, 1.44]]}}, "density": {"method": "It's an input.", "g_per_cm3": 2.33}, "pressure": {"method": "The static pressure at that density, in r²SCAN+rVV10 by our DFT code.", "known_error": "It was within 1.5 GPa of VASP's in 19 films. It depends on the quench, and isn't a prediction of a deposited film's stress.", "gpa": -0.9}, "thermal_conductivity": {"method": "Calculated by the harmonic theory of Allen and Feldman, in r²SCAN+rVV10 without spin, by our plane-wave PAW DFT code. That relaxed the cell's atoms again at its volume, to 0.003 eV/Å, and found its force constants by perturbation theory, at 500 eV and the k-point (¼, ¼, ¼). They were interpolated to 4×4×4 wavevectors, with the long-ranged forces of the Born charges. A mode's diffusivity sums its couplings to the others by the heat flux, and we gave that sum's delta function a Gaussian's standard deviation of 1.8 meV, which is four spacings of the lower half of the modes. The modes have Bose–Einstein statistics, and the structure is frozen at every temperature. Anharmonicity, the long free paths of sound waves, any electrons' heat and a film's interfaces are left out.", "known_error": "It failed its check, and can read far too low. For 17 films of silicon nitride, silicon and carbon at room temperature, it gave a median 0.7 of the measured value, and 0.4 to 1.0 for eight in ten. It told them apart no better than one constant does. Hydrogenated silicon came out at a third of the measured value, and a bulk diamond-like carbon at under a tenth. Three carbon films read 0.8 to 1.5 at room temperature, and 0.4 to 0.9 at 100 K.", "cautions": ["Some of these results are doubtful; see the notes after them."], "at_300_k_w_per_m_k": 0.938, "along_x_y_and_z_at_300_k_w_per_m_k": [0.958, 0.858, 0.999], "by_temperature_w_per_m_k": {"100 K": 0.364, "150 K": 0.576, "200 K": 0.735, "250 K": 0.851, "300 K": 0.938, "400 K": 1.05, "500 K": 1.12, "600 K": 1.16}, "notes_on_the_results": {"cautions": ["In this cell, halving or doubling the Gaussian changes the value at 100 K by 15%."]}}, "dielectric_response": {"method": "Perturbation theory in r²SCAN+rVV10 by our DFT code, on a shifted 2×2×2 mesh, with the ions' part from the harmonic modes at Γ. One soft mode can dominate that part in a cell.", "known_error": "These weren't checked against measurements, and defect levels in a quenched cell's gap can inflate them. In 16 cells the electronic constant was a median 7% above that of a method in VASP, and the static one 11%.", "electronic_dielectric_constant": 5.7, "static_dielectric_constant": 8.19, "mean_born_charges_e": {"C": -2.0, "H": -0.01, "Si": 2.47}}, "run_times": ["r²SCAN+rVV10 relaxation, perturbation theory with a field and Allen–Feldman sums in our DFT code (129 atoms): 883 s on 16 vCPUs (AMD EPYC)."]}